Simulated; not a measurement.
{"formula": "Zr2Nb2Rh", "space_group": "I4/mmm", "property": "Bader charges", "method": {"name": "r²SCAN, with Bader's analysis of the density", "program": "our DFT code", "known_error": "In our tests on over 100 crystals, our DFT code's and VASP's mean charges of an element differed by 0.01 e in the median, and by about 0.3 e at most, in perchlorates, where our DFT code's match a calculation with all the electrons."}, "notes": ["A Bader charge is not an oxidation state: in a salt it's usually smaller, and in an alloy it also counts how the atoms share the space.", "Our own script averages the atoms' charges, and gives any maximum of the density on a bond between two like atoms of a non-metal or metalloid to those atoms.", "Electrons between the atoms, as in an electride, count as an atom's unless the density has a maximum there."], "values": {"mean_charges_e": {"Zr": 1.17, "Nb": -0.33, "Rh": -1.66}, "mean_basin_volumes_Å3": {"Zr": 15.3, "Nb": 19.8, "Rh": 23.1}}, "structure": {"cell": {"a": 3.336, "c": 16.777}, "sites": [["Zr", "4e", 0, 0, 0.4032], ["Nb", "4e", 0, 0, 0.2054], ["Rh", "2a", 0, 0, 0]], "relaxed_in": "r²SCAN", "starting_structure": "a calculated one from the Alexandria database"}, "ground_state": {"method": "r²SCAN", "program": "our DFT code", "energy_above_hull_meV_per_atom": 0, "magnetic_order": "none"}, "run_times": {"this_property": ["Our DFT code, r²SCAN single point with Bader charges (5 atoms, 1,125 k-points): 16 s on 4 vCPUs (AMD EPYC)."]}}